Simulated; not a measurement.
{"formula": "Ag3CuF6", "space_group": "P2_1/c", "property": "band gap", "method": {"name": "HSE06, without phonons or spin–orbit coupling", "program": "dft", "known_error": "In our tests on 44 magnetic insulators of 3d metals, HSE06 missed the measured gap, mostly an edge of absorption, by 0.7 eV on average, and was usually too wide."}, "notes": ["Whether the gap is direct is judged in the zone of the magnetic cell, which is twice as large as the crystal's primitive cell and folds its bands.", "The remaining notes are on the crystal's structure and ground state.", "r²SCAN can choose the wrong magnetic order, or give one to a crystal that really has none."], "structure": {"cell": {"a": 5.666, "b": 5.894, "c": 9.676, "beta": 123.96}, "sites": [["Ag", "2a", 0, 0, 0], ["Ag", "4e", 0.2226, 0.0597, 0.7472], ["Cu", "2d", 0.5, 0, 0.5], ["F", "4e", 0.1752, 0.1744, 0.4522], ["F", "4e", 0.2715, 0.7294, 0.4334], ["F", "4e", 0.3903, 0.0477, 0.2754]], "relaxed_in": "r²SCAN", "starting_structure": "a calculated one from the Open Quantum Materials Database"}, "values": {"band_gap_eV": 1.59, "gap_type": "indirect", "least_direct_gap_eV": 1.63}, "ground_state": {"method": "r²SCAN", "program": "dft", "energy_above_hull_meV_per_atom": 0, "band_gap_eV": 0.66, "magnetic_order": "antiferromagnetic"}, "run_times": {"this_property": ["HSE06 single point with band energies (40 atoms, 18 k-points, bands at 12 k-points, spin-polarised): 4.8 min on 32 vCPUs (AMD EPYC)."]}}